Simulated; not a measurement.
{"formula": "Sn(SCN)2", "space_group": "P-1", "property": "electronic permittivity and Born charges", "method": {"name": "HSE06 perturbation theory, with the ions held, on the structure from r²SCAN+rVV10", "program": "dft", "known_error": "In our tests of HSE06 on 19 crystals without moments, the electronic permittivity was typically 2% from the measured one, and at worst 35% too low."}, "notes": ["The indices and the reflectance, at normal incidence, hold well below the gap and above the vibrations, and the polarisability is by Clausius and Mossotti's relation. A single permittivity is a mean over directions, and the single index and the reflectance follow from the mean electronic permittivity. The principal indices are listed lowest first, and the birefringence is their spread.", "Tensors have x along a and y in the plane of a and b, and a Born tensor is that of the atom at its site's listed position, with a row for each direction of the field. An element's sites are numbered in the structure's order.", "The structure's stability wasn't tested in HSE06.", "The values leave out spin–orbit coupling.", "The remaining notes are on the crystal's structure and ground state.", "The gap in r²SCAN+rVV10 is typically 20 to 30% too narrow, by our tests."], "values": {"electronic_permittivity": 4.42, "refractive_index": 2.1, "principal_refractive_indices": [1.818, 2.082, 2.371], "birefringence": 0.553, "reflectance_below_the_gap": 0.126, "electronic_polarisability_Å3_per_formula_unit": 17.3, "electronic_permittivity_tensor": [[3.37, -0.1, -0.24], [-0.1, 5.61, 0.07], [-0.24, 0.07, 4.28]], "born_charges_e": [{"site": "Sn", "mean": 3.64, "tensor": [[2.92, -0.17, -0.25], [-0.3, 4.32, 0.11], [-0.15, 0.19, 3.67]]}, {"site": "C1", "mean": 1.33, "tensor": [[-0.08, -0.43, 0.05], [-1.04, 4.16, -0.87], [0.01, -0.6, -0.08]]}, {"site": "C2", "mean": 1.03, "tensor": [[0.92, 0.02, -1.04], [-0.01, -0.12, 0.02], [-1.84, -0.12, 2.3]]}, {"site": "N1", "mean": -1.68, "tensor": [[-1.76, -0.05, 1.25], [-0.11, -0.46, 0.09], [2.2, 0.09, -2.83]]}, {"site": "N2", "mean": -1.95, "tensor": [[-1.04, 0.59, -0.28], [1.52, -3.95, 0.98], [-0.62, 0.7, -0.86]]}, {"site": "S1", "mean": -1.24, "tensor": [[-0.4, 0.06, -0.04], [-0.19, -2.56, -0.13], [-0.3, -0.02, -0.76]]}, {"site": "S2", "mean": -1.13, "tensor": [[-0.56, -0.02, 0.31], [0.13, -1.39, -0.2], [0.69, -0.23, -1.44]]}]}, "structure": {"cell": {"a": 4.824, "b": 5.678, "c": 10.234, "alpha": 100.25, "beta": 96.84, "gamma": 93.66}, "sites": [["Sn", "2i", 0.1782, 0.1993, 0.2446], ["C", "2i", 0.1845, 0.3991, 0.8719], ["C", "2i", 0.2027, 0.748, 0.4999], ["N", "2i", 0.0809, 0.7737, 0.5935], ["N", "2i", 0.1402, 0.5904, 0.8498], ["S", "2i", 0.2619, 0.1399, 0.9038], ["S", "2i", 0.3826, 0.7175, 0.3753]], "relaxed_in": "r²SCAN+rVV10", "starting_structure": "a measured one from the Crystallography Open Database"}, "ground_state": {"method": "r²SCAN+rVV10", "program": "dft", "energy_above_hull_meV_per_atom": 360, "magnetic_order": "none"}, "run_times": {"this_property": ["HSE06 single point (14 atoms, 18 k-points): 13 s on 16 vCPUs (AMD EPYC).", "HSE06 DFPT permittivity and Born charges with their ground state (14 atoms, 18 k-points, further k-points of its own for the field's response): 76 s on 16 vCPUs (AMD EPYC).", "Together these used 24 vCPU-minutes."]}}